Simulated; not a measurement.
{"formula": "C5H5Br5", "space_group": "P2_1/c", "property": "spin–orbit splittings at the band edges", "method": {"name": "r²SCAN with spin–orbit coupling", "program": "dft", "known_error": "In our tests on 11 semiconductors with no atom heavier than tellurium, r²SCAN's split-off energies were typically 5% under the measured ones (in Carrier and Wei, arXiv:cond-mat/0403409), while its gaps are usually too narrow, and its spin splittings have had only one test against measurement (Sakano et al., arXiv:1205.3005)."}, "notes": ["The bands, and so the gap, were made self-consistent with spin–orbit coupling, with no atom moved.", "The crystal has an inversion, which with time reversal keeps every level twofold, so no band's spins are split.", "Coordinates of k are in the reciprocal axes of the conventional cell.", "The remaining notes are on the crystal's structure and ground state.", "In a crystal of molecules, the gap in r²SCAN+rVV10 was typically 35 to 45% narrower than by G₀W₀ in our tests."], "values": {"r²SCAN_gap_without_the_coupling_eV": 3.88, "r²SCAN_gap_with_the_coupling_eV": 3.84, "valence_top_at": "near k = (0, 0.08, 0)", "conduction_bottom_at": "zone-boundary point k = (0.5, 0.5, −0.5)", "valence_spin_splitting_meV": 0, "valence_spin_splitting_coefficient_α_eV_Å": 0, "conduction_spin_splitting_meV": 0, "conduction_spin_splitting_coefficient_α_eV_Å": 0}, "structure": {"cell": {"a": 10.562, "b": 8.35, "c": 11.104, "beta": 100.86}, "sites": [["C", "4e", 0.181, 0.0238, 0.4449], ["C", "4e", 0.1848, 0.6436, 0.892], ["C", "4e", 0.2186, 0.6093, 0.7671], ["C", "4e", 0.302, 0.0439, 0.2836], ["C", "4e", 0.301, 0.1021, 0.4147], ["H", "4e", 0.0983, 0.7145, 0.8905], ["H", "4e", 0.0936, 0.0831, 0.3971], ["H", "4e", 0.2661, 0.1339, 0.2149], ["H", "4e", 0.2615, 0.7095, 0.7272], ["H", "4e", 0.3866, 0.0632, 0.4787], ["Br", "4e", 0.0555, 0.5699, 0.6493], ["Br", "4e", 0.1697, 0.0372, 0.6172], ["Br", "4e", 0.3008, 0.1662, 0.9318], ["Br", "4e", 0.3277, 0.7292, 0.4859], ["Br", "4e", 0.4776, 0.0001, 0.2591]], "relaxed_in": "r²SCAN+rVV10", "starting_structure": "a measured one from the Crystallography Open Database"}, "ground_state": {"method": "r²SCAN+rVV10", "program": "dft", "energy_above_hull_meV_per_atom": 127, "magnetic_order": "none"}, "notes_on_the_results": {"notes": ["Without the coupling, neither edge is a threefold level that lies clear of the other bands, so no split-off energy is given."]}, "run_times": {"this_property": ["r²SCAN single point, 2 runs (60 atoms): 14 s (12 k-points) and 17 s (48 k-points) on 16 vCPUs.", "r²SCAN single point with band energies, 3 runs (60 atoms, 12 k-points): from 16 s (bands at 12 k-points) to 74 s (bands at 62 k-points) on 16 vCPUs (Intel Xeon), summing to 1.9 min.", "r²SCAN+SOC single point with band energies (60 atoms, 12 k-points, with a search for the band edges over many further k-points): 77 s on 16 vCPUs (Intel Xeon).", "Together these used 59 vCPU-minutes."]}}